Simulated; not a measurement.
{"formula": "InBS2", "space_group": "R-3m", "property": "relaxed structure and formation energy", "method": {"name": "r²SCAN", "program": "dft", "known_error": "On compounds other than oxides and halides in our tests, it missed measured formation enthalpies by 0.06 eV per atom and volumes by 1.6% on average. Its competing phases and elements may have used any of our builds. Put on one zero, their energies agreed within 0.13 meV per atom in nine of ten, but about one magnetic run in fifty ended in another state."}, "notes": ["A learned potential took the relaxation's first steps, and DFT finished it. No distortion of lower symmetry was looked for, except any that an order of spins or orbitals brings, so the crystal may be unstable against one.", "The hull is built from a list of measured and predicted phases of these elements, in the same method. Most of those were relaxed by a learned potential and then loosely by DFT, which in a few left the potential's cell as it was.", "A label such as S1 counts that element's sites, in the structure's order.", "Our list of phases has no other structure of this formula, so none was compared.", "The gap in r²SCAN is typically 20 to 30% too narrow, by our tests."], "values": {"formation_energy_eV_per_atom": -0.47, "energy_above_hull_meV_per_atom": 160, "cohesive_energy_eV_per_atom": 4.09, "band_gap_eV": 1.89, "gap_is_direct": false, "least_direct_gap_eV": 1.99, "density_g_per_cm3": 3.77, "volume_Å3_per_atom": 20.88, "magnetic_order": "none", "dimensions_of_bonding": 3, "is_polar": false, "nearest_neighbours_Å": {"B–S": 1.9, "In–S": 2.96}, "neighbours": {"In": "6 S at 2.96 to 3.41 Å [2 more S at 3.79 Å]", "B": "4 S (2 at 1.90, 1 at 1.93 and 1 at 1.99 Å)", "S1": "2 B at 1.90 Å (107° apart) and 3 In (1 at 3.13 and 2 at 3.41 Å)", "S2": "2 B at 1.93 and 1.99 Å (83° apart) and 3 In (2 at 2.96 and 1 at 3.34 Å)"}, "shortest_distances_of_other_pairs_Å": {"In–B": 3.62, "In–In": 3.75}, "lowest_mixture_of_other_formulas": [{"formula": "In2S3", "space_group": "I4_1/amd", "share_of_atoms": 0.625, "formation_energy_eV_per_atom": -0.767, "structure_is_from": "the Materials Project"}, {"formula": "BS", "space_group": "C2/m", "share_of_atoms": 0.2, "formation_energy_eV_per_atom": -0.479, "structure_is_from": "our own calculations"}, {"formula": "B6S", "space_group": "Pmna", "share_of_atoms": 0.175, "formation_energy_eV_per_atom": -0.312, "structure_is_from": "our own calculations"}], "energy_above_that_mixture_meV_per_atom": 160}, "structure": {"cell": {"a": 9.951, "c": 17.533}, "sites": [["In", "18h", 0.1374, 0.8626, 0.0829], ["B", "18h", 0.1022, 0.8978, 0.2948], ["S", "18h", 0.1068, 0.8932, 0.7392], ["S", "18h", 0.1246, 0.8754, 0.4064]], "relaxed_in": "r²SCAN", "before_relaxation": {"source": "a calculated one from the Alexandria database", "space_group": "R-3m", "cell": {"a": 9.995, "c": 17.792}, "sites": [["In", "18h", 0.1357, 0.8643, 0.083], ["B", "18h", 0.1022, 0.8978, 0.2959], ["S", "18h", 0.1064, 0.8936, 0.738], ["S", "18h", 0.1253, 0.8747, 0.4055]]}}, "notes_on_the_results": {"notes": ["Through its 6 S, In shares edges with 4 In and 4 B, and corners with 4 In (In–S–In 74 to 161°) and 4 B. Through its 4 S, B shares edges with 4 In and 1 B, and corners with 4 In and 2 B (B–S–B 107°).", "The formation energy is relative to tetragonal In, α-rhombohedral B and orthorhombic S₈.", "The relaxed crystal is itself among the listed phases, one built by analogy with a form of TlBS₂.", "No moments survive from a start with parallel spins.", "The band gap is indirect, from a point near k = (0, 0.4, 0.26) to a point near k = (0.03, 0.2, 0.01). At their nearest, the two edges' k-points lie 0.17 Å⁻¹ apart. The least direct gap lies at a point near k = (0.01, 0.26, 0.05). Here k is in the reciprocal axes of the conventional cell."]}, "run_times": {"relaxation_and_ground_state": ["The learned potential PET-MAD, first guess at the structure, which DFT may not use (24 atoms): 18 s on 4 vCPUs (AMD EPYC).", "r²SCAN single point (24 atoms, 3×3×3 k-mesh, spin-polarised): 15 s on 4 vCPUs (AMD EPYC).", "r²SCAN relaxation, 2 runs (24 atoms): 10 s (3×3×3 k-mesh, 7 steps) and 13 s (80 k-points, 2 steps) on 16 vCPUs (AMD EPYC).", "r²SCAN single point with band energies, 5 runs (24 atoms, 3×3×3 k-mesh): from 6 s (bands at 15 k-points) to 9 s (bands at 36 k-points) on 16 vCPUs (AMD EPYC), summing to 37 s.", "Together these used 18 vCPU-minutes."]}}